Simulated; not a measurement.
{"formula": "Mg2Pt3O8", "space_group": "C2/m", "property": "point defect", "of": {"defect": "Li on Mg's site"}, "method": {"name": "HSE06 supercell at one k-point, with the atoms held where r²SCAN left them after a search in PBEsol, and corrected for its size", "program": "VASP 6.6.1, with our DFT code for the band gap and the permittivities, and pydefect 0.10.1 for the correction", "known_error": "Only two deep acceptors' levels were checked, which were 0.06 and 0.13 eV deeper than measured; it binds localised holes less deeply than our study in r²SCAN, by up to 2 eV in the widest gaps."}, "notes": ["Charges from +1 to −1 were calculated, in a supercell of 78 atoms whose images lie 9.6 Å apart. There, at one mean-value k-point, away from Γ, VASP relaxed eight defect structures with PBEsol, and then, with r²SCAN, the best at each charge that the defect held. A relaxation stops, often at its first step in the second functional, once it is predicted to gain under 4 meV more in the first or 8 meV in the second, and that gain is counted. One that runs out of steps may have up to 50 meV left. The size correction (after Kumagai and Oba) uses a static permittivity of 7.3 to 10.3 by axis.", "Only the nearest neighbours are listed, so longer bonds may be left out.", "In such a compound of Pt, HSE06's gap may be too wide as well as too narrow, and the levels' depths err with it.", "The remaining notes are on the crystal's structure and ground state.", "In our tests on compounds of Rh, Ir, Pd, Pt or Au with oxygen or a halogen, the gap in r²SCAN was typically 30 to 50% narrower than HSE06's, which may itself be too wide."], "structure": {"cell": {"a": 9.634, "b": 6.03, "c": 5.297, "beta": 100.75}, "sites": [["Mg", "4i", 0.2976, 0, 0.9202], ["Pt", "2a", 0, 0, 0], ["Pt", "4h", 0, 0.2516, 0.5], ["O", "4i", 0.1046, 0, 0.3645], ["O", "4i", 0.3961, 0, 0.6274], ["O", "8j", 0.1224, 0.2276, 0.8574]], "relaxed_in": "r²SCAN", "starting_structure": "a calculated one from the Alexandria database"}, "values": {"host_band_gap_eV": 3.04, "stable_charges": [0, -1], "further_charges_may_be_stable": true, "transition_levels": [{"charges": "0/-1", "above_valence_band_eV": 0.59, "below_conduction_band_eV": 2.45}]}, "ground_state": {"method": "r²SCAN", "program": "our DFT code", "energy_above_hull_meV_per_atom": 35, "magnetic_order": "none"}, "notes_on_the_results": {"notes": ["VASP then ran HSE06 on two of the defect's structures and on the perfect cell, with the atoms held. Those are the states that were stable in r²SCAN or might become so, and the hybrid hasn't tested any other charge. The valence-band top is the perfect cell's highest level, moved by r²SCAN's step from its k-point to the true top, and the gap of 3.0 eV is HSE06's by our DFT code. These values leave out spin–orbit coupling, which widens the ground state's gap by 0.04 eV.", "As the Fermi level rises through the gap, the defect's charge goes from 0 to −1. (0/−1) lies 0.59 eV above the valence-band top and 2.45 eV below the conduction-band bottom. No positive state was found to be stable in the gap (but no starting structure put a second hole into the first one's distortion).", "Counting from the valence-band top, the study from r²SCAN's energies, in the same gap, has (0/−1) at 0.62 eV. That study's energy at a charge of 0 isn't plain r²SCAN's, whose self-interaction tends to spread a carrier. The trapped hole's energy is taken from its orbital, as calculated in the same structure without that carrier.", "At a charge of −1, it has 5 O at 1.94 to 2.24 Å, where Mg had 5 O at 1.96 to 2.15 Å. At a charge of 0, with one unpaired electron and 56% of the atoms' spin on one O, it has 5 O at 2.06 to 2.19 Å, where Mg had 5 O at 1.96 to 2.15 Å.", "With self-interaction taken out, the study in r²SCAN traps a hole 0.62 eV from the valence-band top, at a charge of 0. Methods can differ by half an eV or more on such a carrier, even on one structure.", "The remaining notes are on the crystal's structure and ground state.", "Another structure of this formula, one built by analogy with a form of Ca₂Pt₃O₈, in space group R-3m, lies 8 meV per atom below the crystal."]}, "run_times": {"this_property": ["Our DFT code, r²SCAN single point (13 atoms, 72 k-points): 11 s on 4 vCPUs (Intel Xeon).", "Our DFT code, HSE06 single point with band energies (13 atoms, 75 k-points, bands at 6 k-points): 98 s on 16 vCPUs (Intel Xeon).", "Our DFT code, r²SCAN single point with band energies (13 atoms, 135 k-points, bands at 4 k-points): 14 s on 4 vCPUs (Intel Xeon).", "Our DFT code, r²SCAN DFPT Γ-point phonons, permittivity and Born charges with their ground state (13 atoms, 5×5×5 k-mesh, further k-points of its own for the field's response): 51 s on 16 vCPUs (AMD EPYC).", "pydefect, finite-size charge corrections, 14 runs: 2 to 4 s each on 4 vCPUs, summing to 34 s.", "Its runs, timed or not, include those on the perfect crystal, and the semilocal search for the defect's structures."]}}